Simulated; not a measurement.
{"formula": "TaPd5P", "space_group": "P4/mmm", "property": "optical response and colour of a metal", "method": {"name": "r²SCAN", "program": "dft", "known_error": "In our tests on 21 metals, its reflectance near 633 nm missed the measured one by 4 percentage points in the median, but by 19 to 28 in copper, TiN and AuAl₂, and in an earlier test by 38 in VN."}, "notes": ["The spectrum is that of independent particles, without local fields or spin–orbit coupling. The free electrons' damping isn't calculated, but taken as 0.1 eV. The transitions between bands are smeared by 0.1 eV, and their lifetimes, which would smooth peaks and dips, are left out.", "A reflectance is a flat surface's at normal incidence, and the colour is that of its mirror reflection in daylight. They and ε are means over polarisations. The film is free-standing and has that mean ε, and the sunlight is AM1.5G. The sphere is far smaller than the wavelength, and a value for a range is a mean over photon energy. The dip is the lowest clear local minimum from 390 to 750 nm, and its place is only rough.", "The lowest plasmon is taken as the first energy at which ε₁ rises through zero with an ε₂ under 2, or under 5 if that zero is sharp. The strongest peak of energy loss can lie far higher. Over 8 eV ε₁ often grazes zero, so the plasmon can be many eV wide, and another zero could have counted. Its energy hasn't been tested against measurement."], "structure": {"cell": {"a": 3.964, "c": 6.798}, "sites": [["Ta", "1a", 0, 0, 0], ["Pd", "1c", 0.5, 0.5, 0], ["Pd", "4i", 0, 0.5, 0.2869], ["P", "1d", 0.5, 0.5, 0.5]], "relaxed_in": "r²SCAN", "starting_structure": "a calculated one from the Alexandria database"}, "values": {"unscreened_plasma_energy_of_free_electrons_eV": 2.81, "least_unscreened_plasma_energy_over_polarisations_eV": 2.74, "polarisation_of_plasmon_and_onset": "none, as they are those of the mean ε", "lowest_plasmon_eV": 21.37, "interband_onset_eV": null, "reflectance_percent": {"450 nm": 49, "550 nm": 56, "633 nm": 61, "650 nm": 60}, "permittivity_at_633_nm": {"ε1": 2.3, "ε2": 34}, "dip_in_reflectance": {"wavelength_nm": 440, "reflectance_percent": 48}, "interband_ε2": {"0.5 eV": 40, "0.75 eV": 41, "1 eV": 27, "1.25 eV": 24, "1.5 eV": 29, "2 eV": 33, "3 eV": 21, "5 eV": 10}, "colour_CIELAB": {"L*": 80, "a*": 2, "b*": 7, "C*": 7}, "sunlight_absorbed_by_an_opaque_piece_percent": 44, "daylight_through_a_10_nm_film_percent": 19, "width_of_hyperbolic_range_eV": 0.0, "absorption_of_a_small_sphere_in_water_um2_per_um3": {"400 to 700 nm": 12, "700 to 1350 nm": 3.3}, "mean_interband_ε2_from_800_to_2500_nm": 32}, "ground_state": {"method": "r²SCAN", "program": "dft", "energy_above_hull_meV_per_atom": 68, "magnetic_order": "none"}, "notes_on_the_results": {"notes": ["The free electrons' plasma energy is 2.81 eV (2.8 across c and 2.7 along c). The mean ε₁ first rises through zero at 0.41 eV, but with an ε₂ of 47 that is too damped to count as a plasmon. The lowest zero that is sharp, or has little loss, is the plasmon at 21.37 eV.", "Up to 8 eV, the mean ε₂ of the transitions between bands has a local peak of 36 at 1.8 eV. It is already over 1 at 0.3 eV, the lowest energy that is looked at, so no onset is given. A clear window, in which it stays under 1 just above the plasmon, is looked for only where the plasmon lies under 5 eV.", "At 633 nm, depending on the polarisation, it reflects 59% across c and 65% along c, a contrast of 6 points.", "The absorption of a small sphere of it in water has no strong, clear peak between 0.5 and 5 eV, but rises to 53 μm² per μm³ by 5 eV. The sphere's plasmon needs ε₁ near −3.5 and a small ε₂.", "From 3.00 eV to 3.45 eV, ε₁ is negative for one polarisation and positive for another, and that is the widest of several such stretches. But to count as hyperbolic it has to be larger in size than ε₂ in both, and no such range is 0.05 eV wide. Within that stretch it comes nearest at 3.06 eV, where ε is 2.6 + 18i across c and −3.8 + 26i along c."]}, "run_times": {"this_property": ["r²SCAN single point with independent-particle optics (7 atoms, 576 k-points, 118 bands, k·p interpolation between the k-points): 1.7 min on 4 vCPUs (Intel Xeon)."]}}